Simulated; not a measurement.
{"material": "amorphous Ti₅₈Ta₄₂ oxide", "nominal_atomic_percent": {"O": 68.85, "Ta": 13.08, "Ti": 18.07}, "how_its_cells_were_made": "The learned potential PET-MAD-S 1.6 cooled 6 melts of about 100 atoms (starting temperature 3900 to 4100 K) at 86 to 91 K/ps, with its pressure corrected to DFT's, to 45% of their starting temperature, and then to 300 K in a few ps. VASP, in r²SCAN+rVV10 without spin, then relaxed each glass's atoms and volume at 0 K. Springs kept the hot anions from pairing. So fast a quench leaves more disorder than a real glass has, and the composition may really crystallise or unmix.", "cell": "Number 2 of 6. One cell's values scatter about the glass's.", "atoms_in_the_cell": {"O": 66, "Ta": 12, "Ti": 18}, "structure": {"method": "A learned potential's quench, last relaxed in r²SCAN+rVV10 by our DFT code.", "cubic_cell_side_angstrom": 10.714, "positions_angstrom": {"O": [[2.05, 3.02, 8.85], [3.47, 3.58, 1.44], [10.68, 3.39, 6.3], [0.3, 1.64, 3.31], [9.71, 0.11, 0.23], [6.55, 4.41, 5.67], [2.15, 6.09, 8.79], [3.22, 0.87, 0.57], [0.24, 6.39, 1.42], [0.83, 9.69, 2.47], [7.13, 8.42, 1.56], [4.92, 0.61, 9.04], [3.73, 1.82, 4.1], [8.26, 6.01, 1.08], [2.34, 0.64, 8.53], [2.05, 10.13, 4.79], [7.0, 4.33, 2.61], [3.63, 5.39, 5.44], [0.72, 9.13, 7.98], [7.17, 0.29, 10.58], [6.53, 10.63, 2.7], [1.39, 4.26, 0.21], [2.65, 2.69, 6.47], [2.43, 7.56, 3.79], [8.96, 8.63, 0.08], [9.87, 4.68, 4.06], [8.18, 6.89, 8.93], [4.22, 2.79, 9.72], [5.41, 6.98, 3.91], [10.23, 2.12, 8.87], [4.71, 4.34, 3.45], [0.77, 1.92, 0.63], [7.32, 1.48, 8.29], [1.37, 9.75, 10.51], [8.66, 2.14, 4.4], [10.16, 4.9, 9.6], [2.83, 6.77, 0.65], [6.5, 3.65, 9.54], [7.59, 9.01, 4.22], [6.58, 9.54, 7.66], [10.4, 8.8, 5.44], [5.27, 2.64, 7.26], [0.51, 0.84, 6.5], [5.82, 5.73, 7.97], [10.62, 6.37, 7.01], [8.39, 4.35, 7.55], [5.09, 7.69, 6.52], [4.62, 8.66, 1.57], [0.18, 7.41, 9.59], [10.17, 7.42, 3.54], [9.0, 0.09, 2.64], [9.83, 4.02, 1.66], [7.92, 7.3, 6.47], [5.34, 5.77, 0.75], [1.62, 3.7, 4.16], [5.85, 2.35, 1.07], [8.68, 10.63, 5.91], [4.1, 0.36, 6.77], [4.57, 9.33, 4.3], [6.18, 0.7, 5.36], [9.34, 10.19, 8.49], [3.72, 8.6, 9.61], [8.51, 2.48, 10.65], [2.45, 7.76, 6.43], [6.08, 7.74, 9.77], [8.0, 6.38, 3.84]], "Ta": [[3.71, 0.18, 4.94], [5.33, 4.1, 1.61], [1.32, 6.12, 10.56], [6.49, 7.62, 7.75], [10.18, 3.31, 0.01], [7.82, 0.48, 4.36], [6.52, 4.08, 7.68], [2.59, 2.68, 0.09], [3.75, 7.19, 5.16], [9.54, 5.8, 2.52], [3.07, 10.33, 9.88], [6.36, 5.31, 4.11]], "Ti": [[6.05, 1.93, 10.05], [9.37, 5.72, 8.15], [5.89, 8.94, 2.94], [0.83, 2.37, 7.45], [0.06, 0.54, 1.98], [10.4, 3.06, 4.49], [8.76, 7.83, 4.87], [6.02, 0.48, 7.28], [1.29, 7.3, 7.74], [8.04, 10.08, 1.15], [8.77, 1.04, 9.42], [4.49, 7.49, 0.24], [10.27, 10.11, 6.79], [7.69, 7.32, 0.04], [10.51, 9.26, 9.75], [3.17, 3.54, 4.78], [3.61, 2.06, 8.0], [1.02, 8.67, 3.95]]}}, "density": {"method": "The volume that VASP's r²SCAN+rVV10 gave after the learned potential's quench.", "known_error": "It was 4% from the measured density (root mean square) in 45 oxide glasses and dense films.", "g_per_cm3": 5.52}, "thermal_conductivity": {"method": "Calculated by the harmonic theory of Allen and Feldman, in r²SCAN+rVV10 without spin, by our plane-wave PAW DFT code. That relaxed the cell's atoms again at its volume, to 0.003 eV/Å, and found its force constants by perturbation theory, at 500 eV and Γ. They were interpolated to 4×4×4 wavevectors, with the long-ranged forces of the Born charges. A mode's diffusivity sums its couplings to the others by the heat flux, and we gave that sum's delta function a Gaussian's standard deviation of 1.2 meV, which is four spacings of the lower half of the modes. The modes have Bose–Einstein statistics, and the structure is frozen at every temperature. Anharmonicity, the long free paths of sound waves, any electrons' heat and a film's interfaces are left out.", "known_error": "It usually reads low, and it failed its check on films. For about 55 bulk oxide glasses at room temperature, it gave a median 0.8 of the measured value, and 0.65 to 1.1 for eight in ten. About a quarter of those were measured as diffusivities, which we multiplied by our own heat capacities. For 19 oxide and nitride films the median was 0.8 too, but that range was 0.5 to 1.6, and it predicted the changes between one laboratory's films no better than assuming none. In–Zn and In–Ga–Zn oxides read 0.45 to 0.75, and no oxide of Hf or Zr could be checked. Other temperatures are nearly unchecked, and the cold values can be much lower still, as Si₃N₄'s was at 100 K.", "at_300_k_w_per_m_k": 0.825, "along_x_y_and_z_at_300_k_w_per_m_k": [0.933, 0.754, 0.789], "by_temperature_w_per_m_k": {"100 K": 0.398, "150 K": 0.558, "200 K": 0.676, "250 K": 0.762, "300 K": 0.825, "400 K": 0.908, "500 K": 0.957, "600 K": 0.987}}, "dielectric_response": {"method": "Perturbation theory in r²SCAN+rVV10 by our DFT code, on a shifted 2×2×2 mesh, with the ions' part from the harmonic modes at Γ. One soft mode can dominate that part in a cell.", "known_error": "These weren't themselves checked against measurements. In 356 oxide cells both constants were a median 2% above those of a method in VASP, whose static constant erred by about 25% against measured oxides. That one was 1.6 to 1.8 times too high for five of nine films with much La or Zr, and only 0.4 to 0.6 of the four highest measured constants, those of Nb₂O₅, SrTa₂O₆, LaLuO₃ and a bismuth borate.", "electronic_dielectric_constant": 4.77, "static_dielectric_constant": 20.9, "mean_born_charges_e": {"O": -2.52, "Ta": 6.29, "Ti": 5.06}}, "run_times": ["r²SCAN+rVV10 relaxation, perturbation theory with a field and Allen–Feldman sums in our DFT code (96 atoms): 435 s on 16 vCPUs (AMD EPYC)."]}